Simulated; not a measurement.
{"formula": "Cs2ThSe3", "space_group": "C2/m", "property": "band gap", "method": {"name": "HSE06, without phonons or spin–orbit coupling, but for the values that name the coupling", "program": "dft", "known_error": "In our tests on 150 semiconductors to which it gave 1 to 4 eV, HSE06 missed the measured gap by 0.3 eV on average, and was up to about 1 eV too narrow in ionic ones."}, "notes": ["The change that spin–orbit coupling makes to the gap is from HSE06 made self-consistent with it.", "Coordinates of k are in the reciprocal axes of the conventional cell."], "values": {"band_gap_eV": 3.27, "gap_type": "indirect", "valence_top_at": "Γ", "conduction_bottom_at": "zone-boundary point k = (0, 1, 0)", "least_direct_gap_eV": 3.48, "least_direct_gap_at": "zone-boundary point k = (0, 1, 0)", "band_gap_with_spin_orbit_eV": 3.23, "least_direct_gap_with_spin_orbit_eV": 3.42}, "structure": {"cell": {"a": 7.92, "b": 13.638, "c": 8.729, "beta": 107.68}, "sites": [["Cs", "2a", 0, 0, 0], ["Cs", "2d", 0, 0.5, 0.5], ["Cs", "4g", 0, 0.3524, 0], ["Th", "4h", 0, 0.1682, 0.5], ["Se", "4i", 0.1788, 0, 0.6923], ["Se", "8j", 0.2365, 0.1947, 0.299]], "relaxed_in": "r²SCAN+rVV10", "starting_structure": "a calculated one from the Alexandria database"}, "ground_state": {"method": "r²SCAN+rVV10", "program": "dft", "energy_above_hull_meV_per_atom": 0, "band_gap_eV": 2.76, "band_gap_with_spin_orbit_eV": 2.74, "magnetic_order": "none"}, "run_times": {"this_property": ["HSE06 single point with band energies (12 atoms, 3×3×3 k-mesh, bands at 6 k-points): 53 s on 16 vCPUs (Intel Xeon).", "HSE06 single point (12 atoms, 12 k-points): 27 s on 16 vCPUs (Intel Xeon).", "HSE06+SOC single point (12 atoms, 12 k-points): 2.8 min on 16 vCPUs (Intel Xeon).", "Together these used 66 vCPU-minutes."]}}